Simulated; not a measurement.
{"material": "amorphous Hf₅₇Al₄₃ oxynitride with 22% N", "nominal_atomic_percent": {"Al": 16.49, "Hf": 21.85, "N": 13.56, "O": 48.09}, "how_its_cells_were_made": "The learned potential PET-MAD-S 1.6 cooled 6 melts of about 100 atoms (starting temperature 4000 to 4500 K) at 88 to 99 K/ps, with its pressure corrected to DFT's, to 45% of their starting temperature, and then to 300 K in a few ps. VASP, in r²SCAN+rVV10 without spin, then relaxed each glass's atoms and volume at 0 K. Springs kept the hot anions from pairing. So fast a quench leaves more disorder than a real glass has, and the composition may really crystallise or unmix.", "cells": 6, "density": {"method": "The volume that VASP's r²SCAN+rVV10 gave after the learned potential's quench.", "known_error": "It was 4% from the measured density (root mean square) in 45 oxide glasses and dense films.", "g_per_cm3": 7.44}, "thermal_conductivity": {"method": "Calculated by the harmonic theory of Allen and Feldman, in r²SCAN+rVV10 without spin, by our plane-wave PAW DFT code. That relaxed each cell's atoms again at its volume, to 0.003 eV/Å, and found its force constants by perturbation theory, at 500 eV and Γ. They were interpolated to 4×4×4 wavevectors, with the long-ranged forces of the Born charges. A mode's diffusivity sums its couplings to the others by the heat flux, and we gave that sum's delta function a Gaussian's standard deviation of 1.3 meV, which is four spacings of the lower half of the modes. The modes have Bose–Einstein statistics, and the structure is frozen at every temperature. Anharmonicity, the long free paths of sound waves, any electrons' heat and a film's interfaces are left out.", "known_error": "It usually reads low, and it failed its check on films. For about 55 bulk oxide glasses at room temperature, it gave a median 0.8 of the measured value, and 0.65 to 1.1 for eight in ten. About a quarter of those were measured as diffusivities, which we multiplied by our own heat capacities. For 19 oxide and nitride films the median was 0.8 too, but that range was 0.5 to 1.6, and it predicted the changes between one laboratory's films no better than assuming none. In–Zn and In–Ga–Zn oxides read 0.45 to 0.75, and no oxide of Hf or Zr could be checked. Other temperatures are nearly unchecked, and the cold values can be much lower still, as Si₃N₄'s was at 100 K.", "numerical_tests": "In tests on three to fourteen oxide cells each, other k-points, a higher cutoff or HSE06 moved the value at 300 K by under 2%. Twice the atoms moved Al₂O₃'s by 2%, and SiO₂'s by −1 ± 8%. VASP's force constants, with our own sum, agreed within 3% in two cells.", "cautions": ["Some of these results are doubtful; see the notes after them."], "at_300_k_w_per_m_k": 0.84, "its_standard_error_over_the_cells": 0.01, "by_cell_at_300_k_w_per_m_k": {"1": 0.835, "2": 0.81, "3": 0.819, "4": 0.862, "5": 0.825, "6": 0.891}, "thermal_diffusivity_at_300_k_mm2_per_s": 0.337, "by_temperature_w_per_m_k": {"100 K": 0.365, "150 K": 0.53, "200 K": 0.664, "250 K": 0.765, "300 K": 0.84, "400 K": 0.938, "500 K": 0.994, "600 K": 1.03}, "notes_on_the_results": {"cautions": ["In cell 1, some interpolated modes away from Γ are imaginary, and are left out."]}}, "minimum_thermal_conductivity": {"method": "Cahill and Pohl's formula, for comparison, with the speeds of sound from Voigt's averages of VASP's r²SCAN+rVV10 elastic constants. For those a learned potential proposed how the ions follow a strain.", "known_error": "For about 75 oxides and nitrides, the value at 300 K was a median 1.0 times the measured one, and 0.7 to 1.6 for eight in ten. Such cells' Young's moduli average about a fifth under the measured ones, so the speeds are probably a tenth low.", "longitudinal_and_transverse_speeds_km_per_s": [5.36, 2.85], "at_300_k_w_per_m_k": 1.0, "at_high_temperature_w_per_m_k": 1.2}, "thermodynamics": {"method": "Our harmonic sums over the same r²SCAN+rVV10 modes of our DFT code, at constant volume.", "known_error": "They weren't checked against measurements. They leave out anharmonicity, expansion, the glass transition and the configurational entropy.", "heat_capacity_j_per_g_k": {"100 K": 0.126, "150 K": 0.196, "200 K": 0.254, "250 K": 0.3, "300 K": 0.335, "400 K": 0.382, "500 K": 0.409, "600 K": 0.426}, "vibrational_entropy_at_300_k_j_per_k_and_mole_of_atoms": 17.6, "zero_point_energy_mev_per_atom": 76.9}, "vibrations": {"method": "Our sums over the same harmonic r²SCAN+rVV10 modes and Allen–Feldman diffusivities of our DFT code, with the cells pooled. A participation ratio is 1 where all atoms share a mode's energy equally.", "known_error": "They weren't checked against measurements. In four cells of various glasses, VASP's wavenumbers agreed within about 5 cm⁻¹ (root mean square). So small a cell describes the lowest band poorly, and overstates a localised mode's participation ratio.", "columns": ["per cent of the modes", "their mean diffusivity in mm²/s", "per cent of the conductivity at 300 K", "their mean participation ratio at Γ", "per cent of the infrared intensity at Γ, by the Born charges of every cell"], "by_wavenumber_per_cm": {"0 to 50": [1.2, 0.942, 4.7, 0.1, 0.1], "50 to 100": [6.4, 0.482, 12.8, 0.19, 0.8], "100 to 150": [8.7, 0.36, 12.6, 0.2, 1.2], "150 to 200": [7.4, 0.311, 9.0, 0.29, 3.3], "200 to 250": [6.6, 0.288, 7.1, 0.36, 4.9], "250 to 300": [6.9, 0.313, 7.8, 0.38, 7.5], "300 to 350": [6.8, 0.326, 7.6, 0.39, 8.1], "350 to 400": [6.9, 0.349, 7.7, 0.39, 8.6], "400 to 450": [6.9, 0.346, 7.2, 0.38, 8.9], "450 to 500": [6.7, 0.317, 5.8, 0.36, 8.7], "500 to 550": [6.0, 0.292, 4.4, 0.33, 11.1], "550 to 600": [5.6, 0.274, 3.5, 0.32, 8.0], "600 to 650": [4.7, 0.276, 2.7, 0.29, 7.0], "650 to 700": [4.7, 0.264, 2.3, 0.27, 6.9], "700 to 750": [4.1, 0.268, 1.8, 0.26, 4.9], "750 to 800": [3.6, 0.257, 1.4, 0.21, 3.7], "800 to 850": [3.4, 0.217, 1.0, 0.16, 3.1], "850 to 900": [2.4, 0.169, 0.5, 0.11, 2.0], "900 to 950": [1.0, 0.09, 0.1, 0.07, 1.0], "950 to 1000": [0.2, 0.009, 0.0, 0.02, 0.2]}}, "dielectric_response": {"method": "Perturbation theory in r²SCAN+rVV10 by our DFT code, on a shifted 2×2×2 mesh, with the ions' part from the harmonic modes at Γ. One soft mode can dominate that part in a cell, so these are medians over every cell.", "known_error": "These weren't themselves checked against measurements. In 356 oxide cells both constants were a median 2% above those of a method in VASP, whose static constant erred by about 25% against measured oxides. That one was 1.6 to 1.8 times too high for five of nine films with much La or Zr, and only 0.4 to 0.6 of the four highest measured constants, those of Nb₂O₅, SrTa₂O₆, LaLuO₃ and a bismuth borate.", "electronic_dielectric_constant": 4.37, "static_dielectric_constant": 18.4, "mean_born_charges_e": {"Al": 2.9, "Hf": 4.74, "N": -2.86, "O": -2.35}}, "run_times": ["r²SCAN+rVV10 relaxation, perturbation theory with a field and Allen–Feldman sums in our DFT code, 6 runs (99 to 102 atoms): 564 to 777 s each on 16 vCPUs (AMD EPYC)."]}